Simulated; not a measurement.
{"formula": "SrCoGe3", "space_group": "I4mm", "property": "orbital make-up of the electronic states", "method": {"name": "r²SCAN, with Löwdin's projections of the states", "program": "our DFT code", "known_error": "In our tests on 61 crystals, our DFT code and VASP agreed within 0.05 eV on a centre and 1 point on a share nine times in ten, but another choice of orbitals often changes a share by 10 to 60% of itself, and typically moves a centre by 0.1 eV, or by 0.3 for an early metal's d and 0.7 for a metal's p."}, "notes": ["Our DFT code projects the states on free atoms' orbitals, made orthogonal by Löwdin's method, and our own script averages over energy, so counts and shares are approximate.", "A shell's centre is the mean energy of the middle 80% of its filled states, over all its element's atoms, and its marks are the means around their 10% and 90% points. Its count includes its share of the bonds, so a formally empty shell has one too.", "Energies are from the Fermi level, and states are counted down to −12 eV, or −17 for Ge 4s and Ge 4p. A shell may have gaps between its marks, so its centre is a mean and needn't be a level. Weight in a distant band can pull a mark far out, and the centre too.", "Densities of states are of both spins, and are converged to about 5%, except beside narrow peaks and in dips. Those at the Fermi level are averaged over about 0.1 eV, so beside a steep edge they take in its tail.", "The rest of the states lies in shells that aren't named, such as most elements' outer s, or in no orbital, as between the atoms. Most metals' empty p shells aren't projected on, so their neighbours' counts and shares take in part of that weight.", "The empty d shell of Sr is projected on for the shares, and not for the counts.", "The d shell of Sr is wide enough to take in part of the neighbours' states, so its weight at the Fermi level can be too high.", "The remaining notes are on the crystal's structure and ground state.", "r²SCAN puts the magnetic metals Cr, Fe and Co too low in energy beside many of their compounds, so one that has been made can seem unstable, most of all where that element is among its competing phases."], "structure": {"cell": {"a": 4.353, "c": 9.904}, "sites": [["Sr", "2a", 0, 0, 0], ["Co", "2a", 0, 0, 0.3445], ["Ge", "2a", 0, 0, 0.5761], ["Ge", "4b", 0, 0.5, 0.2501]], "relaxed_in": "r²SCAN", "starting_structure": "a calculated one, made by putting other elements into a structure from the Materials Project or the Crystallography Open Database and relaxing it with the learned potential PET-OMat"}, "values": {"filled_shells": {"Co 3d": {"electrons_per_atom": 8.1, "centre_eV": -1.54, "lower_mark_eV": -3.2, "upper_mark_eV": -0.5}, "Ge 4s": {"electrons_per_atom": 1.6, "centre_eV": -8.27, "lower_mark_eV": -11.1, "upper_mark_eV": -3.6}, "Ge 4p": {"electrons_per_atom": 2.9, "centre_eV": -3.02, "lower_mark_eV": -7.6, "upper_mark_eV": -0.7}}, "states_at_the_fermi_level_per_eV_per_atom": 0.38, "mean_states_per_eV_per_atom_in_ranges_from_the_fermi_level": {"−1.5 to 0 eV": 0.97, "−0.3 to 0 eV": 0.51, "0 to 0.3 eV": 0.36, "0 to 1.5 eV": 0.29}, "shares_at_the_fermi_level_percent": {"Co 3d": 42, "Ge 4p": 36, "Sr 4d": 10, "Ge 4s": 7, "the rest": 5}, "states_at_the_fermi_level_per_eV_per_atom_of_its_element": {"Sr 4d": 0.19, "Co 3d": 0.81, "Ge 4s": 0.042, "Ge 4p": 0.23}}, "ground_state": {"method": "r²SCAN", "program": "our DFT code", "energy_above_hull_meV_per_atom": 36, "magnetic_order": "none"}, "notes_on_the_results": {"notes": ["Within 1.5 eV of the Fermi level the density of states, per eV and atom and averaged over about 0.1 eV, is highest (2.12) at −1.40 eV. It stays above half of that from −1.73 to −1.18 eV, which reaches beyond those 1.5 eV. Within 1.5 eV of the Fermi level it is lowest (0.15) at the upper end of that range."]}, "run_times": {"this_property": ["Our DFT code, r²SCAN single point with density of states, 2 runs (5 atoms, 9×9×9 k-mesh, 17×17×17 k-mesh for the density of states): 48 to 49 s each on 4 vCPUs (AMD EPYC).", "Of these, the runs added for the analysis of the shells (methods run: r²SCAN) used 3.3 vCPU-minutes.", "Of these, the runs added for the analysis of the Fermi level (methods run: r²SCAN) used 3.2 vCPU-minutes.", "A calculation may also rest on runs that weren't added for it."]}}